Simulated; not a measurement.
{"formula": "La3Cu3Sb4", "space_group": "I-43d", "property": "phonon spectrum", "method": {"name": "harmonic phonons by finite displacements in r²SCAN", "program": "The DFT code for the forces and phonopy 4.13 for the interpolation, with our own scripts for the force constants and sums", "known_error": "In our tests of r²SCAN on insulators without moments, the highest optical frequency at Γ, without any longitudinal shift, was typically 1.3% from the measured one (91 crystals) and the entropy at 298 K 1.2% (62), with nine in ten within about 6 and 4%, but one soft polar mode was 30% too low."}, "notes": ["The force constants are from frozen waves at 3 distinct wavevectors, on a superlattice that is at least 17 Å across.", "The LO–TO splitting is from Born charges and ε∞ found by perturbation theory with r²SCAN.", "The optical frequencies at Γ are without the shift of the longitudinal modes.", "The sums over the modes are given whether or not the crystal survives to each temperature, and leave out anharmonicity and thermal expansion.", "An instability between the calculated wavevectors could be missed, as could a weak one to a uniform strain.", "The Debye temperature is that of a Debye spectrum with the same mean frequency, and can lie far from the usual one, which rests on the sound waves.", "The dispersion's lines are in the reciprocal axes of the conventional cell, and run from Γ up to the wave that doubles the primitive cell. A point with * is interpolated, which is least sure for the lowest branches, and can make a real mode imaginary. At ζ = 0 the longitudinal modes have their shift for that direction.", "The values leave out spin–orbit coupling."], "caution": "The crystal's structure or ground state is in some doubt; see the notes after the results.", "structure": {"cell": {"a": 9.888}, "sites": [["La", "12a", 0.375, 0, 0.25], ["Cu", "12b", 0.875, 0, 0.25], ["Sb", "16c", 0.0779, 0.0779, 0.0779]], "relaxed_in": "r²SCAN", "starting_structure": "a calculated one from the Materials Project"}, "values": {"has_imaginary_modes": false, "highest_frequency_cm-1": 171, "optical_frequencies_at_gamma_cm-1": [73, 78, 78, 81, 81, 81, 88, 88, 88, 93, 93, 93, 97, 97, 97, 97, 97, 100, 103, 103, 103, 104, 104, 104, 107, 107, 107, 121, 121, 121, 131, 133, 133, 133, 136, 136, 141, 141, 141, 148, 148, 148, 148, 148, 148, 148, 154, 154, 154, 157, 157, 157, 167, 167, 167, 167, 167], "highest_longitudinal_frequency_at_gamma_cm-1": 170, "frequencies_at_zone_boundary_cm-1": {"N": [54, 54, 56, 56, 73, 73, 76, 76, 81, 81, 82, 82, 89, 89, 91, 91, 96, 96, 103, 103, 106, 106, 108, 108, 109, 109, 113, 113, 117, 117, 119, 119, 121, 121, 122, 122, 123, 123, 136, 136, 142, 142, 144, 144, 151, 151, 153, 153, 153, 153, 155, 155, 157, 157, 161, 161, 168, 168, 170, 170], "H": [68, 68, 68, 68, 68, 68, 72, 72, 72, 72, 72, 72, 100, 100, 100, 100, 100, 100, 109, 109, 109, 109, 109, 109, 113, 113, 113, 113, 113, 113, 115, 115, 117, 117, 117, 117, 130, 130, 130, 130, 130, 130, 147, 147, 147, 147, 147, 147, 155, 155, 155, 155, 155, 155, 168, 168, 168, 168, 168, 168]}, "dispersion_cm-1": {"(ζ, 0, 0)": {"ζ = 0": [0, 0, 0, 73, 78, 78, 81, 81, 82, 88, 88, 88, 93, 93, 93, 97, 97, 97, 97, 97, 100, 103, 103, 103, 104, 104, 104, 107, 107, 107, 121, 121, 121, 131, 133, 133, 136, 136, 141, 141, 141, 143, 148, 148, 148, 148, 148, 148, 149, 154, 154, 154, 157, 157, 157, 167, 167, 167, 167, 170], "ζ = 1/2*": [40, 40, 68, 68, 73, 73, 73, 73, 79, 79, 79, 86, 88, 88, 90, 99, 99, 100, 102, 104, 106, 106, 106, 107, 107, 107, 110, 113, 114, 114, 119, 119, 119, 122, 124, 124, 130, 133, 135, 135, 135, 142, 145, 147, 147, 149, 150, 153, 153, 153, 155, 155, 156, 156, 157, 166, 167, 168, 168, 171], "ζ = 1": [68, 68, 68, 68, 68, 68, 72, 72, 72, 72, 72, 72, 100, 100, 100, 100, 100, 100, 109, 109, 109, 109, 109, 109, 113, 113, 113, 113, 113, 113, 115, 115, 117, 117, 117, 117, 130, 130, 130, 130, 130, 130, 147, 147, 147, 147, 147, 147, 155, 155, 155, 155, 155, 155, 168, 168, 168, 168, 168, 168]}, "(ζ, ζ, 0)": {"ζ = 0": [0, 0, 0, 73, 78, 78, 81, 81, 82, 88, 88, 88, 93, 93, 93, 97, 97, 97, 97, 97, 100, 103, 103, 103, 104, 104, 104, 107, 107, 107, 121, 121, 121, 131, 133, 133, 136, 136, 141, 141, 141, 143, 148, 148, 148, 148, 148, 148, 149, 154, 154, 154, 157, 157, 157, 167, 167, 167, 167, 170], "ζ = 1/4*": [30, 30, 50, 69, 73, 74, 78, 79, 80, 81, 83, 86, 87, 89, 93, 96, 98, 98, 100, 102, 102, 103, 106, 106, 107, 108, 108, 110, 111, 111, 120, 120, 121, 126, 128, 128, 132, 134, 137, 138, 140, 141, 145, 148, 149, 149, 150, 152, 153, 154, 154, 155, 156, 156, 157, 165, 167, 168, 169, 169], "ζ = 1/2": [54, 54, 56, 56, 73, 73, 76, 76, 81, 81, 82, 82, 89, 89, 91, 91, 96, 96, 103, 103, 106, 106, 108, 108, 109, 109, 113, 113, 117, 117, 119, 119, 121, 121, 122, 122, 123, 123, 136, 136, 142, 142, 144, 144, 151, 151, 153, 153, 153, 153, 155, 155, 157, 157, 161, 161, 168, 168, 170, 170]}, "(ζ, ζ, ζ)": {"ζ = 0": [0, 0, 0, 73, 78, 78, 81, 81, 82, 88, 88, 88, 93, 93, 93, 97, 97, 97, 97, 97, 100, 103, 103, 103, 104, 104, 104, 107, 107, 107, 121, 121, 121, 131, 133, 133, 136, 136, 141, 141, 141, 143, 148, 148, 148, 148, 148, 148, 149, 154, 154, 154, 157, 157, 157, 167, 167, 167, 167, 170], "ζ = 1/2*": [63, 63, 64, 64, 64, 64, 65, 65, 83, 83, 83, 83, 83, 83, 99, 99, 99, 99, 105, 105, 105, 105, 106, 106, 116, 116, 116, 116, 116, 116, 119, 119, 119, 119, 119, 119, 124, 124, 124, 124, 142, 142, 150, 150, 150, 150, 150, 150, 156, 156, 157, 157, 157, 157, 164, 164, 164, 164, 170, 170], "ζ = 1": [68, 68, 68, 68, 68, 68, 72, 72, 72, 72, 72, 72, 100, 100, 100, 100, 100, 100, 109, 109, 109, 109, 109, 109, 113, 113, 113, 113, 113, 113, 115, 115, 117, 117, 117, 117, 130, 130, 130, 130, 130, 130, 147, 147, 147, 147, 147, 147, 155, 155, 155, 155, 155, 155, 168, 168, 168, 168, 168, 168]}}, "density_of_states": {"bin_width_cm-1": 10, "percent_of_modes": [0, 0, 0, 1, 1, 2, 4, 7, 8, 7, 13, 13, 8, 4, 9, 15, 8, 1]}, "mean_frequency_cm-1": 117, "mean_frequency_by_element_cm-1": {"La": 107, "Cu": 129, "Sb": 116}, "debye_temperature_of_the_mean_frequency_K": 225, "widest_gap_cm-1": 0, "zero_point_energy_meV_per_atom": 21.8, "vibrational_free_energy_meV_per_atom": {"50 K": 21, "100 K": 16, "200 K": -9, "298 K": -46, "600 K": -203, "1000 K": -471}, "vibrational_entropy_J_per_K_mol_atoms": {"50 K": 5.1, "100 K": 15.9, "200 K": 31.1, "298 K": 40.6, "600 K": 57.8, "1000 K": 70.5}, "isochoric_heat_capacity_J_per_K_mol_atoms": {"50 K": 10.9, "100 K": 19.6, "200 K": 23.4, "298 K": 24.2, "600 K": 24.8, "1000 K": 24.9}, "isochoric_specific_heat_at_298_K_J_per_g_K": 0.221, "mean_on_site_force_constant_N_per_m": {"La": 103, "Cu": 67, "Sb": 104}, "rms_displacement_along_one_axis_at_298_K_Å": {"La": 0.083, "Cu": 0.098, "Sb": 0.079}, "rms_displacement_along_one_axis_at_0_K_Å": {"La": 0.036, "Cu": 0.047, "Sb": 0.036}}, "ground_state": {"method": "r²SCAN", "program": "dft", "energy_above_hull_meV_per_atom": 0, "magnetic_order": "none"}, "notes_on_the_results": {"notes": ["The zone's boundary is listed only where a wave doubles the cell. The softest mode there has 43% of its kinetic energy on La, 38% on Sb and 19% on Cu, and moves the atoms mostly across the wavevector.", "The spectrum has no gap wider than 6 cm⁻¹.", "The remaining notes are on the crystal's structure and ground state.", "The ground state's band edges weren't searched for again with spin–orbit coupling, so its gap with that may be too wide.", "In r²SCAN, a gap as narrow as this crystal's is often half the real one, or less."]}, "run_times": {"this_property": ["r²SCAN single point (20 atoms, 6×6×6 k-mesh): 74 s on 4 vCPUs (AMD EPYC).", "r²SCAN single point, 24 runs: from 71 s (20 atoms, 6×6×6 k-mesh) to 4.5 min (40 atoms, 108 k-points) on 16 vCPUs (AMD EPYC), summing to 78 min.", "r²SCAN DFPT permittivity and Born charges with their ground state (20 atoms, 5×5×5 k-mesh, further k-points of its own for the field's response): 5.9 min on 4 vCPUs (Intel Xeon 6975P-C).", "phonopy, phonon spectrum and thermal properties from given force constants (20 atoms): 2 s on 4 vCPUs (AMD EPYC).", "phonopy, phonon density of states from given force constants (20 atoms): 1 s on 4 vCPUs (AMD EPYC).", "phonopy, phonon dispersion from given force constants (20 atoms): 1 s on 4 vCPUs (AMD EPYC).", "Together these used 21 vCPU-hours."]}}